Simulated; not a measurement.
{"material": "amorphous SiO₂/largely crystalline HfO₂ with an oxide layer of 75% Sr and 25% Zr", "family": "dipole layers between amorphous silica and largely crystalline hafnia", "design": {"dopant": "Sr", "codopant": "Zr", "share": 25}, "added_cations_1e14_per_cm2": {"Sr": 5.44, "Zr": 1.81}, "method": "Learned potentials made this structure. NEP89 quenched the two films, and PET-MAD relaxed them, and then, with every mass set to 25 u, melted the middle of the stack at 5000 K, held it at 3200 K for 4.5 ps, cooled it to 1400 K in 9 ps and then to 100 K, and relaxed it. r²SCAN at 500 eV (PAW, Γ point, dipole correction) then relaxed it for up to 12 steps, towards 0.12 eV/Å. Atoms tagged 0 stayed where the potentials put them, and those tagged 2 moved as one body. The undoped stacks' and crystalline oxides' values were calculated beforehand in the DFT code, with the same PAW files. A threshold shift is the vacuum step of a blank, which is the same stack with a layer of HfO₂, less this stack's.", "check_against_measurements": "This method missed its check: for six elements, differences between mean shifts were 0.32 V off, where 0.25 was allowed and predicting no change gives 0.44. That supports a large change's direction, and not its size. The other quantities are unchecked. Measured with Sr alone, in other stacks: the most negative of five caps of unknown dose (Kirsch et al., Applied Physics Letters, 2008), whose shifts were 0.25 to 0.6 V in size (Sivasubramani et al., VLSI Symposium 2007). No measured shift was compared for Zr.", "limits": "There is no silicon channel, gate metal or fixed charge, and the layer was put at the interface by hand. The potentials have no explicit long-range electrostatics. PET-MAD's energies favour large dipoles more than r²SCAN's do, so it probably exaggerates differences between layers. The slab's free faces can set its gap. The melt's height is fixed by an assumed volume for each oxide, which the added thickness mostly repeats.", "note": "This is one small glass. Its step scatters from glass to glass by 0.6 to 1.2 V, depending on the layer, so only the mean of many is a prediction. A state's shares are as the DFT code divides it among the atoms, and another division would give other shares.", "zero_of_the_shifts": "The blank only adds HfO₂ to HfO₂, which should shift nothing, yet its vacuum step lies 0.26 ± 0.05 V from that of the stack with no layer, for an unknown cause. So the zero of these shifts is unsure by about that much, and those from the blank were mostly more negative than the measured ones.", "threshold_shift_of_all_cells_V": {"mean": -1.057, "standard_error": 0.075, "cells": 128, "mean_from_the_stack_with_no_layer": -0.793}, "r2SCAN": {"vacuum_step_hafnia_less_silica_eV": 1.137, "slab_gap_eV": 2.893, "highest_filled_state_shares": {"O": 0.96, "Si": 0.0, "Hf": 0.04, "Sr": 0.0, "Zr": 0.0}, "lowest_empty_state_shares": {"O": 0.68, "Si": 0.24, "Hf": 0.0, "Sr": 0.08, "Zr": 0.0}, "threshold_shift_V": -2.781, "largest_force_left_eV_per_angstrom": 0.062, "dopants": {"Sr": {"effective_coordination_number": 4.74, "oxygen_bond_angstrom": 2.525, "share_of_its_oxygens_on_Si": 0.56, "share_of_its_oxygens_on_Hf": 0.52}, "Zr": {"effective_coordination_number": 5.33, "oxygen_bond_angstrom": 2.088, "share_of_its_oxygens_on_Si": 0.36, "share_of_its_oxygens_on_Hf": 0.55}}, "Si_O_Si_bridges": 42, "oxygens_on_one_Si": 12, "O_O_bonds": 0}, "structure_from_the_learned_potentials": {"cell_angstrom": [10.5, 10.5, 29.0], "elements": "O O O O O O Si Si Si O O O Si O Si Si Si Si O O O O O Si O O O Si O O Si O O O Si O O O Si O O Si O O O O O Si Si O Si O O O O O Si O O Si O Si O Si Si Si O O Si O O O O Hf Hf O Hf Hf O O Hf O O O Hf O O O O O O O Hf O Hf O O O O O Hf Hf O O O Hf Hf Hf O Hf O Hf O O O Hf O Hf O O O O O Hf O O O O O Hf O O Hf O Hf O O O Hf O O Hf Hf O O Sr O Zr Sr Sr O O O O Zr Sr Sr O O O O Sr", "tags": "110011000000110100011000011101011011011011000001000010111000010101010111122221121222212121222121212221222112111121121212212111122212111111112212111111111111111111", "positions_angstrom": [[9.419, 7.213, 14.915], [3.634, 4.906, 13.88], [2.245, 6.961, 5.871], [9.739, 0.756, 5.085], [0.693, 3.313, 10.914], [7.215, 10.289, 9.948], [4.377, 3.445, 6.653], [8.325, 4.834, 6.433], [2.793, 5.748, 6.8], [3.972, 4.904, 6.02], [1.731, 2.239, 8.723], [9.006, 8.667, 5.412], [2.757, 9.871, 13.402], [2.649, 0.025, 14.902], [6.05, 4.673, 8.661], [7.857, 9.64, 11.327], [5.438, 9.182, 6.489], [8.047, 7.608, 6.21], [8.058, 1.578, 6.856], [2.965, 2.15, 11.048], [3.489, 7.046, 10.796], [2.16, 9.079, 7.622], [0.265, 2.458, 6.661], [9.608, 6.411, 8.444], [4.755, 3.789, 8.213], [6.866, 3.8, 9.831], [5.782, 3.589, 14.747], [0.361, 9.465, 11.302], [3.973, 8.956, 5.814], [5.8, 4.583, 12.248], [6.451, 1.424, 6.733], [9.4, 10.278, 11.445], [8.985, 6.1, 12.554], [10.213, 9.863, 7.292], [9.887, 6.025, 13.932], [2.88, 4.56, 9.916], [1.187, 9.284, 5.214], [5.384, 5.882, 9.478], [4.204, 1.18, 11.352], [9.506, 5.06, 7.546], [9.366, 6.041, 9.98], [9.231, 7.003, 11.285], [5.422, 9.258, 8.132], [1.712, 4.614, 7.271], [3.032, 2.526, 6.539], [6.487, 8.022, 6.083], [5.645, 2.652, 6.021], [3.69, 6.018, 9.645], [9.346, 2.083, 5.995], [3.34, 6.514, 8.112], [2.411, 8.58, 6.086], [6.914, 4.845, 7.28], [1.438, 10.026, 12.367], [8.411, 7.38, 7.818], [0.696, 9.646, 9.716], [7.983, 8.023, 11.022], [2.069, 3.155, 10.116], [0.404, 7.352, 8.215], [8.251, 6.157, 5.496], [1.647, 2.975, 7.294], [6.047, 0.08, 5.93], [5.293, 4.843, 13.839], [5.942, 1.275, 8.266], [6.54, 3.392, 11.43], [10.173, 9.781, 5.671], [5.783, 10.442, 9.162], [8.738, 3.546, 5.511], [4.557, 0.1, 10.194], [0.667, 8.96, 8.236], [5.5, 2.109, 11.585], [0.805, 2.627, 15.505], [3.292, 8.348, 13.47], [9.668, 4.472, 14.351], [2.026, 4.404, 22.383], [9.023, 4.398, 22.389], [0.274, 0.262, 22.091], [0.279, 6.987, 23.484], [4.944, 5.398, 18.82], [3.844, 9.985, 18.017], [7.277, 5.513, 22.104], [7.223, 8.462, 19.681], [7.277, 0.264, 22.098], [5.528, 5.843, 23.915], [0.258, 2.984, 21.9], [3.775, 1.734, 23.484], [7.836, 6.78, 18.891], [2.024, 0.594, 23.901], [9.283, 5.573, 16.727], [5.522, 3.032, 23.869], [1.82, 8.498, 17.988], [2.034, 8.287, 23.847], [3.793, 8.236, 21.896], [0.27, 1.735, 23.483], [8.946, 1.609, 19.868], [3.784, 6.989, 23.484], [0.27, 3.688, 18.074], [9.029, 8.284, 23.861], [1.696, 4.062, 20.199], [2.03, 5.847, 23.907], [2.017, 3.034, 23.85], [5.529, 9.649, 22.38], [3.628, 8.433, 19.629], [9.025, 0.589, 23.909], [3.778, 0.264, 22.089], [5.534, 8.285, 23.859], [0.206, 2.582, 19.837], [2.874, 9.092, 16.394], [5.528, 4.398, 22.392], [5.966, 5.066, 17.154], [7.448, 2.853, 19.853], [3.528, 4.101, 17.985], [6.422, 3.11, 16.699], [5.52, 0.589, 23.907], [9.089, 4.162, 20.311], [8.043, 2.419, 15.743], [7.273, 1.735, 23.491], [5.512, 9.709, 20.117], [9.024, 9.648, 22.382], [5.41, 7.361, 19.196], [9.032, 5.842, 23.913], [3.783, 2.985, 21.903], [9.03, 9.334, 20.176], [3.781, 5.511, 22.099], [0.299, 9.582, 19.134], [0.923, 0.987, 18.811], [5.859, 4.357, 20.197], [7.886, 2.761, 11.997], [9.016, 3.032, 23.867], [7.271, 2.982, 21.906], [2.027, 9.653, 22.376], [8.019, 3.66, 18.018], [0.275, 5.51, 22.098], [1.867, 5.143, 18.496], [4.007, 7.588, 16.061], [9.11, 5.38, 18.701], [9.858, 8.92, 17.511], [0.271, 6.466, 18.698], [6.06, 2.075, 18.644], [0.138, 7.314, 16.683], [2.022, 9.429, 20.313], [0.273, 8.235, 21.898], [7.281, 6.989, 23.491], [5.675, 0.219, 18.054], [7.283, 8.233, 21.901], [6.993, 9.325, 17.827], [2.488, 2.027, 17.01], [3.135, 6.47, 19.319], [9.7, 3.522, 16.141], [6.692, 1.342, 13.927], [6.988, 7.096, 16.214], [6.912, 9.828, 12.568], [1.717, 5.807, 16.43], [5.477, 1.25, 16.32], [1.417, 8.163, 15.359], [2.688, 6.586, 14.723], [9.232, 2.24, 10.142], [1.368, 3.581, 13.345], [1.004, 6.035, 13.623], [0.056, 7.9, 11.51], [5.843, 6.313, 14.164], [3.914, 0.343, 12.7], [5.32, 7.666, 12.145]]}, "structure_after_r2SCAN": {"cell_angstrom": [10.5, 10.5, 29.0], "elements": "O O O O O O Si Si Si O O O Si O Si Si Si Si O O O O O Si O O O Si O O Si O O O Si O O O Si O O Si O O O O O Si Si O Si O O O O O Si O O Si O Si O Si Si Si O O Si O O O O Hf Hf O Hf Hf O O Hf O O O Hf O O O O O O O Hf O Hf O O O O O Hf Hf O O O Hf Hf Hf O Hf O Hf O O O Hf O Hf O O O O O Hf O O O O O Hf O O Hf O Hf O O O Hf O O Hf Hf O O Sr O Zr Sr Sr O O O O Zr Sr Sr O O O O Sr", "tags": "110011000000110100011000011101011011011011000001000010111000010101010111122221121222212121222121212221222112111121121212212111122212111111112212111111111111111111", "positions_angstrom": [[9.257, 7.126, 14.808], [3.442, 4.824, 13.788], [2.245, 6.961, 5.871], [9.739, 0.756, 5.085], [0.643, 3.348, 10.875], [7.138, 10.303, 9.964], [4.377, 3.445, 6.653], [8.325, 4.834, 6.433], [2.793, 5.748, 6.8], [3.972, 4.904, 6.02], [1.731, 2.239, 8.723], [9.006, 8.667, 5.412], [2.661, 9.848, 13.364], [2.488, -0.004, 14.846], [6.05, 4.673, 8.661], [7.781, 9.599, 11.306], [5.438, 9.182, 6.489], [8.047, 7.608, 6.21], [8.058, 1.578, 6.856], [2.878, 2.13, 11.056], [3.458, 7.032, 10.784], [2.16, 9.079, 7.622], [0.265, 2.458, 6.661], [9.608, 6.411, 8.444], [4.755, 3.789, 8.213], [6.845, 3.793, 9.831], [5.561, 3.466, 14.639], [0.274, 9.449, 11.296], [3.973, 8.956, 5.814], [5.633, 4.535, 12.18], [6.451, 1.424, 6.733], [9.314, 10.263, 11.414], [8.819, 6.043, 12.475], [10.213, 9.863, 7.292], [9.734, 5.928, 13.848], [2.882, 4.539, 9.891], [1.187, 9.284, 5.214], [5.376, 5.888, 9.455], [4.118, 1.151, 11.319], [9.506, 5.06, 7.546], [9.356, 6.022, 9.961], [9.152, 6.982, 11.258], [5.422, 9.258, 8.132], [1.712, 4.614, 7.271], [3.032, 2.526, 6.539], [6.487, 8.022, 6.083], [5.645, 2.652, 6.021], [3.682, 6.002, 9.645], [9.346, 2.083, 5.995], [3.34, 6.514, 8.112], [2.411, 8.58, 6.086], [6.914, 4.845, 7.28], [1.348, 10.046, 12.332], [8.411, 7.38, 7.818], [0.645, 9.626, 9.714], [7.928, 8.007, 10.925], [2.033, 3.166, 10.116], [0.404, 7.352, 8.215], [8.251, 6.157, 5.496], [1.647, 2.975, 7.294], [6.047, 0.08, 5.93], [5.092, 4.751, 13.777], [5.942, 1.275, 8.266], [6.445, 3.364, 11.422], [10.173, 9.781, 5.671], [5.726, 10.453, 9.165], [8.738, 3.546, 5.511], [4.447, 0.094, 10.13], [0.667, 8.96, 8.236], [5.433, 2.055, 11.487], [0.598, 2.529, 15.465], [3.185, 8.332, 13.422], [9.521, 4.374, 14.25], [1.762, 4.284, 22.264], [8.759, 4.278, 22.27], [0.01, 0.143, 21.973], [0.015, 6.868, 23.366], [4.681, 5.288, 18.713], [3.578, 9.945, 17.918], [7.013, 5.393, 21.986], [6.966, 8.344, 19.582], [7.013, 0.144, 21.98], [5.264, 5.724, 23.797], [-0.006, 2.865, 21.782], [3.511, 1.615, 23.365], [7.596, 6.694, 18.735], [1.76, 0.475, 23.783], [9.058, 5.489, 16.615], [5.259, 2.912, 23.75], [1.56, 8.403, 17.848], [1.77, 8.168, 23.729], [3.529, 8.117, 21.777], [0.006, 1.616, 23.365], [8.669, 1.504, 19.759], [3.52, 6.87, 23.365], [0.006, 3.599, 17.984], [8.766, 8.165, 23.743], [1.438, 3.943, 20.084], [1.766, 5.728, 23.789], [1.754, 2.914, 23.732], [5.266, 9.53, 22.261], [3.396, 8.321, 19.561], [8.762, 0.47, 23.79], [3.515, 0.144, 21.971], [5.27, 8.166, 23.74], [-0.077, 2.472, 19.743], [2.659, 9.014, 16.314], [5.265, 4.279, 22.273], [5.7, 4.943, 17.049], [7.194, 2.769, 19.747], [3.264, 3.991, 17.884], [6.204, 3.007, 16.616], [5.257, 0.47, 23.788], [8.831, 4.066, 20.189], [7.836, 2.346, 15.637], [7.009, 1.616, 23.372], [5.254, 9.596, 19.998], [8.761, 9.529, 22.263], [5.163, 7.235, 19.108], [8.768, 5.722, 23.794], [3.519, 2.865, 21.784], [8.762, 9.22, 20.054], [3.517, 5.392, 21.98], [0.04, 9.46, 19.042], [0.649, 0.868, 18.728], [5.598, 4.252, 20.073], [7.772, 2.736, 12.026], [8.753, 2.913, 23.748], [7.007, 2.863, 21.787], [1.764, 9.534, 22.257], [7.779, 3.578, 17.902], [0.012, 5.39, 21.98], [1.62, 5.032, 18.417], [3.801, 7.512, 16.005], [8.874, 5.292, 18.589], [9.603, 8.828, 17.388], [0.037, 6.38, 18.587], [5.825, 1.974, 18.523], [-0.07, 7.246, 16.586], [1.77, 9.304, 20.184], [0.009, 8.115, 21.78], [7.018, 6.87, 23.372], [5.43, 0.114, 17.958], [7.019, 8.114, 21.782], [6.719, 9.201, 17.717], [2.259, 1.89, 17.008], [2.878, 6.37, 19.213], [9.479, 3.44, 16.06], [6.517, 1.238, 13.912], [6.772, 7.004, 16.202], [6.834, 9.732, 12.551], [1.508, 5.712, 16.307], [5.299, 1.119, 16.198], [1.232, 8.087, 15.237], [2.496, 6.504, 14.678], [9.155, 2.276, 10.23], [1.25, 3.496, 13.363], [0.841, 5.954, 13.51], [-0.039, 7.89, 11.523], [5.655, 6.207, 14.141], [3.843, 0.308, 12.665], [5.235, 7.616, 12.204]]}, "run_times": ["melt and quench of 2 cells with the learned potential PET-MAD, 64 runs (162 atoms): 3,407 to 6,170 s each on 4 vCPUs (AMD EPYC).", "r²SCAN relaxation, 128 runs (162 atoms): 111 to 1,262 s each on 16 vCPUs (AMD EPYC, Intel Xeon).", "HSE06 single point, 4 runs (162 atoms): 439 to 702 s each on 16 vCPUs (AMD EPYC)."]}